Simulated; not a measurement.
{"formula": "Rb3VTeSe3", "space_group": "R3m", "property": "electric field gradients and quadrupole couplings", "method": {"name": "r²SCAN+rVV10", "program": "dft", "known_error": "In our tests on 74 crystals, 83 quadrupole couplings of various elements lay typically 10% from the measured ones, and within 25% four times in five, though small ones can be far off."}, "notes": ["The gradients are for atoms at rest. Vzz is the tensor's principal value of largest size. A coupling is the size of eQVzz/h, for the isotope's tabulated quadrupole moment Q (Stone, IAEA, INDC(NDS)-0833, 2021).", "Spin–orbit coupling is left out, which can move the gradients at and beside Te. In our tests it moved some heavy elements' by next to nothing, and Bi's in Bi₂Se₃ by over half.", "The remaining notes are on the crystal's structure and ground state.", "The gap in r²SCAN+rVV10 is typically 20 to 30% too narrow, by our tests."], "caution": "Some of these results are doubtful; see the notes after them.", "structure": {"cell": {"a": 10.899, "c": 8.166}, "sites": [["Rb", "9b", 0.1453, 0.8547, 0], ["V", "3a", 0, 0, 0.6175], ["Te", "3a", 0, 0, 0.3028], ["Se", "9b", 0.2203, 0.7797, 0.3783]], "relaxed_in": "r²SCAN+rVV10", "starting_structure": "a calculated one from the Open Quantum Materials Database"}, "values": {"sites": {"Rb": {"Vzz_1e21_V_per_m2": -4.44, "asymmetry": 0.2, "isotope": "87Rb", "quadrupole_coupling_size_MHz": 14.3, "highest_NQR_line_MHz": 7.21}, "V": {"Vzz_1e21_V_per_m2": 1.4, "asymmetry": 0.0, "Vzz_axis": "along c", "isotope": "51V", "quadrupole_coupling_size_MHz": 1.76, "highest_NQR_line_MHz": 0.377}, "Te": {"Vzz_1e21_V_per_m2": 16.8, "asymmetry": 0.0}, "Se": {"Vzz_1e21_V_per_m2": -4.33, "asymmetry": 0.96}}}, "ground_state": {"method": "r²SCAN+rVV10", "program": "dft", "energy_above_hull_meV_per_atom": 52, "magnetic_order": "none"}, "notes_on_the_results": {"notes": ["By Löwdin's projections, V's d orbitals hold 3.73 electrons, and dxy + dx²−y² − (dxz + dyz)/2 − dz² is +0.04, with z along the axis of Vzz. These counts move charge from anions to cations, so they compare only between sites with like neighbours, and to about 0.03 electron. A positive imbalance makes Vzz more positive, but uneven p orbitals, which aren't counted, often outweigh it.", "Where the asymmetry is near 1, Vzz's sign and axis say little."]}, "run_times": {"this_property": ["r²SCAN+rVV10 single point with electric field gradients (8 atoms, 175 k-points): 48 s on 4 vCPUs (Intel Xeon).", "r²SCAN+rVV10 single point (8 atoms, 175 k-points): 56 s on 4 vCPUs (Intel Xeon).", "Together these used 6.9 vCPU-minutes."]}}